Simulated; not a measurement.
{"formula": "YScAl4", "space_group": "F-43m", "property": "surface energy and work function", "of": {"face": "(1 1 0)", "termination": "half a plane of Al, with YScAl2 at 1.37 Å beneath it as cut"}, "method": {"name": "r²SCAN on a slab", "program": "dft", "known_error": "In our r²SCAN tests, work functions were 0.2 eV too low on average and up to 0.7 (37 faces of 16 crystals), and five elements' mean surface energies within 21% of measurement; compounds' are untested."}, "notes": ["The surface stress is rough: in our test on one face of a metal, it went from 0.8 to 1.9 N/m with the mesh and the thickness.", "The cut leaves half of one plane on each side, and a face that ends in a whole plane can have very different values.", "The cut breaks 19.0 Sc–Al (3.20 Å), 14.3 Al–Al (2.72 Å), 14.3 Y–Al (3.20 Å) and 4.8 Y–Sc (3.34 Å) bonds per nm², for the two new faces together.", "The slab is bare and stoichiometric. A learned potential (PET-OMat) chose its cut and starting positions, from which r²SCAN relaxed it. A reconstruction may have been missed, and no other thickness was tried."], "values": {"surface_energy_J_per_m2": 1.44, "work_function_eV": 4.06, "tensile_surface_stress_averaged_over_directions_N_per_m": 0.8, "outer_atoms_move_out_from_slab_middle_A": {"Al": -0.15}}, "structure": {"cell": {"a": 7.712}, "sites": [["Y", "4a", 0, 0, 0], ["Sc", "4c", 0.25, 0.25, 0.25], ["Al", "16e", 0.6248, 0.6248, 0.6248]], "relaxed_in": "r²SCAN", "starting_structure": "a calculated one from the Alexandria database", "slab": {"atoms": 30, "thickness_A": 13.6, "surface_cell": {"a": 5.45, "b": 7.71, "gamma": 90.0}}}, "ground_state": {"method": "r²SCAN", "program": "dft", "energy_above_hull_meV_per_atom": 11, "magnetic_order": "none"}, "notes_on_the_results": {"notes": ["Another cut of this face gives 1.52 J/m², as the mean of its two sides."]}, "run_times": {"this_property": ["The learned potential PET-OMat, first guess at the structure, which DFT may not use (6 atoms): 9 s on 4 vCPUs (AMD EPYC).", "The learned potential PET-OMat, screening and relaxations of candidate slabs, 3 runs (at most 112 atoms): from 41 s (1 face) to 2.0 min (7 faces) on 16 vCPUs (AMD EPYC), summing to 3.4 min.", "r²SCAN relaxation in a fixed cell, 7 runs (cell with vacuum): from 8 s (18 atoms, 49 k-points, 4 steps) to 40 s (48 atoms, 25 k-points, 5 steps) on 16 vCPUs, summing to 3.0 min.", "r²SCAN single point, 8 runs: from 7 s (18 atoms, 100 k-points, cell with vacuum) to 59 s (30 atoms, 80 k-points, cell with vacuum) on 16 vCPUs, summing to 3.6 min.", "r²SCAN single point, 3 runs (6 atoms): from 52 s (1,500 k-points) to 64 s (1,920 k-points) on 4 vCPUs (Intel Xeon), summing to 2.9 min.", "Together these used 2.9 vCPU-hours.", "These runs were for 7 cuts of its faces together."]}}